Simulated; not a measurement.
{"formula": "SrCuTaS4", "space_group": "P2_1/m", "property": "pair of antisites", "of": {"defect": "two of Cu, Sr and Ta on each other's sites", "charge": 0}, "method": {"name": "r²SCAN+rVV10 supercell, relaxed in a fixed cell", "program": "dft", "known_error": "It wasn't checked against measurement; in our tests larger cells changed it by up to 0.52 eV, and may change it by more where the two atoms aren't neighbours or leave their sites."}, "notes": ["Only the neutral defect was calculated, though in a crystal with a gap a charged one may cost less.", "The values leave out spin–orbit coupling.", "The remaining notes are on the crystal's structure and ground state.", "r²SCAN+rVV10 puts Cu's and Ag's filled d levels too high, so such a compound's gap is typically 0.6 to 1.1 eV too narrow, and can close."], "values": {"energy_to_exchange_two_nearby_atoms_eV": null}, "structure": {"cell": {"a": 5.682, "b": 7.841, "c": 7.777, "beta": 100.26}, "sites": [["Sr", "2e", 0.1874, 0.25, 0.1058], ["Cu", "2e", 0.3026, 0.25, 0.6957], ["Ta", "2e", 0.7929, 0.25, 0.6958], ["S", "2e", 0.495, 0.25, 0.4595], ["S", "2e", 0.6158, 0.25, 0.937], ["S", "4f", 0.0515, 0.024, 0.7311]], "relaxed_in": "r²SCAN+rVV10", "starting_structure": "a calculated one from the Alexandria database"}, "ground_state": {"method": "r²SCAN+rVV10", "program": "dft", "energy_above_hull_meV_per_atom": 105, "magnetic_order": "none"}, "notes_on_the_results": {"notes": ["Its energy isn't settled. Of the 50 atoms over 5.1 Å away, it moves 12 by more than the 0.5 Å that is allowed. The largest such move is S's 0.97 Å, so the supercell may be too small for it, or the crystal unstable. The crystal itself has a lower form, into which the defect lets it relax. With both atoms back on their own sites, the supercell of 84 atoms relaxes to 3 meV per atom under the crystal, or 0.25 eV in all. There S has moved furthest, by 0.78 Å, and to within 0.1 Å the space group is Cm. In a supercell of 84 atoms that repeats every 13.0 Å, the calculation gave 1.92 eV for the exchange of Cu–Ta (2.90 Å). The swap is set against the supercell relaxed without it, which lies 0.25 eV under the undistorted crystal. A lone swap's energy in this crystal may be very different, so nothing here counts as a value. A learned potential (PET-OMat) finds the crystal itself ready to distort, as DFT does, so DFT started from the undistorted crystal. Other minima weren't looked for, and one may be lower."]}, "run_times": {"this_property": ["The learned potential PET-OMat, relaxations of a supercell with an antisite pair (84 atoms, 4 defect positions): 64 s on 16 vCPUs (AMD EPYC).", "r²SCAN+rVV10 relaxation in a fixed cell, 6 runs (84 atoms, 4 k-points): from 64 s (spin-polarised, 5 steps) to 3.7 min (16 steps) on 16 vCPUs, summing to 12 min.", "r²SCAN+rVV10 single point, 10 runs (84 atoms): from 26 s (2×2×2 k-mesh) to 99 s (4 k-points, spin-polarised) on 16 vCPUs, summing to 10 min.", "r²SCAN+rVV10 single point, 2 runs (14 atoms): 10 s (48 k-points) and 13 s (24 k-points) on 4 vCPUs.", "Together these used 6.3 vCPU-hours.", "Its runs, timed or not, include those on the perfect crystal."]}}